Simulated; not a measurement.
{"formula": "VFeCoSn", "space_group": "F-43m", "property": "band gap", "method": {"name": "HSE06, without phonons or spin–orbit coupling", "program": "dft", "known_error": "In our tests HSE06 closed several narrow gaps, of up to 0.3 eV, and an optical one of 0.75 eV. A zero can also be false where the real crystal has a lower symmetry."}, "notes": ["The remaining notes are on the crystal's structure and ground state.", "r²SCAN puts the magnetic metals Cr, Fe and Co too low in energy beside many of their compounds, so one that has been made can seem unstable, most of all where that element is among its competing phases. r²SCAN puts grey tin, the reference for Sn, about 0.1 eV per atom too far below white tin, the metal (against the real difference in Mehl et al., arXiv:2010.07168). So a metal's formation energy can be about 0.1 eV too high for each Sn atom, as our fit to measured intermetallics also finds, with a wide scatter. That changes its energy above the hull only where elemental Sn is a competing phase.", "r²SCAN can give a metal moments that are too large, or that the real one lacks, and can choose the wrong order."], "caution": "Some of these results are doubtful; see the notes after them.", "structure": {"cell": {"a": 5.997}, "sites": [["V", "4a", 0, 0, 0], ["Fe", "4c", 0.25, 0.25, 0.25], ["Co", "4d", 0.75, 0.75, 0.75], ["Sn", "4b", 0.5, 0.5, 0.5]], "relaxed_in": "r²SCAN", "starting_structure": "a calculated one from the Alexandria database"}, "values": {"band_gap_eV": 0.0}, "ground_state": {"method": "r²SCAN", "program": "dft", "energy_above_hull_meV_per_atom": 186, "band_gap_eV": 0.0, "band_gap_with_spin_orbit_eV": 0.0, "magnetic_order": "ferrimagnetic", "kind_of_order_is_decided_in_this_method": false}, "notes_on_the_results": {"notes": ["Neither spin has a gap at the Fermi level in HSE06.", "The moments change markedly in HSE06: one on V is 1.80 μB, against 0.68 μB in r²SCAN.", "In a metal a hybrid usually overstates the moments of d electrons, so the larger moment needn't be the right one.", "The remaining notes are on the crystal's structure and ground state.", "The magnetic order is undecided, since the lowest states are too close to rank with confidence."]}, "run_times": {"this_property": ["HSE06 single point with band energies (4 atoms, 7×7×7 k-mesh, bands at 5 k-points, spin-polarised): 35 s on 16 vCPUs (AMD EPYC).", "HSE06 single point (4 atoms, 7×7×7 k-mesh, spin-polarised): 17 s on 16 vCPUs (AMD EPYC).", "Together these used 14 vCPU-minutes."]}}